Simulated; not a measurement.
{"formula": "CuNbS3", "space_group": "Pnma", "property": "point defect", "of": {"defect": "Cl on S's site", "site": ["S", "4c", 0.4182, 0.25, 0.0986]}, "method": {"name": "HSE06 supercell at one k-point, with the atoms held where r²SCAN left them after a search in PBEsol, and corrected for its size", "program": "VASP 6.6.1, with our DFT code for the band gap and the permittivities, and pydefect 0.10.1 for the correction"}, "notes": ["Charges from +1 to −1 were calculated, in a supercell of 60 atoms whose images lie 9.5 Å apart. There, at one mean-value k-point, away from Γ, VASP relaxed twelve defect structures with PBEsol, and then, with r²SCAN, the best at each charge that the defect held. A relaxation stops, often at its first step in the second functional, once it is predicted to gain under 4 meV more in the first or 8 meV in the second, and that gain is counted. One that runs out of steps may have up to 50 meV left. The size correction (after Kumagai and Oba) uses a static permittivity of 9 to 55 by axis, from our DFT code's perturbation theory with r²SCAN. That functional gives this crystal a direct gap of only 0.54 eV, so the permittivity is a rough one, from a coarse k-mesh that avoids the points of high symmetry. Of three sites it is on the one that is lowest at a charge of +1, by 0.09 and 0.09 eV in PBEsol. Its other charges were started only there, and on another site its levels may differ.", "Only the nearest neighbours are listed, so longer bonds may be left out.", "The remaining notes are on the crystal's structure and ground state.", "r²SCAN puts Cu's and Ag's filled d levels too high, so such a compound's gap is typically 0.6 to 1.1 eV too narrow, and can close."], "caution": "Some of these results are doubtful; see the notes after them.", "structure": {"cell": {"a": 9.542, "b": 3.512, "c": 11.926}, "sites": [["Cu", "4c", 0.2287, 0.25, 0.2132], ["Nb", "4c", 0.3944, 0.25, 0.8657], ["S", "4c", 0.277, 0.25, 0.3988], ["S", "4c", 0.4182, 0.25, 0.0986], ["S", "4c", 0.4157, 0.25, 0.6748]], "relaxed_in": "r²SCAN", "starting_structure": "a calculated one from the Open Quantum Materials Database"}, "values": {"host_band_gap_eV": 1.01, "stable_charges": [1, 0], "further_charges_may_be_stable": true, "transition_levels": [{"charges": "+1/0", "above_valence_band_eV": 0.72, "below_conduction_band_eV": 0.3}]}, "ground_state": {"method": "r²SCAN", "program": "our DFT code", "energy_above_hull_meV_per_atom": 0, "magnetic_order": "none"}, "notes_on_the_results": {"notes": ["VASP then ran HSE06 on two of the defect's structures and on the perfect cell, with the atoms held. Those are the states that were stable in r²SCAN or might become so, and the hybrid hasn't tested any other charge. The valence-band top is the perfect cell's highest level, moved by r²SCAN's step from its k-point to the true top, and the gap of 1.0 eV is HSE06's by our DFT code.", "As the Fermi level rises through the gap, the defect's charge goes from +1 to 0. (+1/0) lies 0.72 eV above the valence-band top and 0.30 eV below the conduction-band bottom. No negative state was found to be stable in the gap (but no starting structure put a second electron into the first one's distortion).", "Counting from the valence-band top, the study from r²SCAN's energies, in the same gap, has (+1/0) at 0.83 eV. That study's energy at a charge of 0 isn't plain r²SCAN's, whose self-interaction tends to spread a carrier. The trapped electron's energy is taken from its orbital, as calculated in the same structure without that carrier. Not all of that study's levels are settled.", "At a charge of +1, it has 1 Cu at 2.32 Å and 3 Nb at 2.69 to 2.94 Å, where S had 1 Cu at 2.27 Å and 3 Nb at 2.54 to 2.79 Å. At a charge of 0, with one unpaired electron and 72% of the atoms' spin on two Nb, it has 1 Cu at 2.31 Å and 3 Nb at 2.75 to 2.90 Å, where S had 1 Cu at 2.27 Å and 3 Nb at 2.54 to 2.79 Å.", "At a charge of −1 the extra electrons spread widely from each of the search's usual starting structures that settled in PBEsol, whose conduction band lies too low. So four distorted starting structures were relaxed again at a k-point where that band lies 0.24 eV higher. None gave a settled structure with those electrons localised in the gap. A DX centre isn't ruled out."], "on_the_method": {"known_error": "Twenty donors' levels were 0.13 eV from measured ones on average, but the eight deeper than 0.1 eV were 0.3 off and the worst 1.2."}}, "run_times": {"this_property": ["Our DFT code, r²SCAN single point (20 atoms, 24 k-points): 18 s on 4 vCPUs (Intel Xeon).", "Our DFT code, HSE06 single point with band energies (20 atoms, 48 k-points, bands at 3 k-points): 2.5 min on 32 vCPUs (Intel Xeon).", "Our DFT code, r²SCAN single point with band energies (20 atoms, 48 k-points, bands at 4 k-points): 21 s on 4 vCPUs (Intel Xeon).", "Our DFT code, r²SCAN DFPT permittivity and Born charges with their ground state (20 atoms, 24 k-points): 5.8 min on 16 vCPUs (Intel Xeon).", "Our DFT code, r²SCAN DFPT Γ-point phonons with their ground state (20 atoms, 24 k-points): 45 min on 16 vCPUs (Intel Xeon).", "pydefect, finite-size charge corrections, 15 runs: 2 to 4 s each on 4 vCPUs (AMD EPYC), summing to 36 s.", "Its runs, timed or not, include those on the perfect crystal, and the semilocal search for the defect's structures."]}}